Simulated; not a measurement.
{"property": "how strain changes a hop's barrier", "host": "wurtzite BeO", "formula": "BeO", "defect": "an interstitial N", "symbol": "N_i", "method": "Plane-wave PAW DFT, in a supercell of 224 sites with one k-point away from Γ, Gaussian smearing of 0.01 eV and no symmetry, at 0 K and without vibrations, dispersion or spin–orbit coupling. The starts are the lowest form and the highest saddle of the lowest path for long-range travel that a search with elastic bands had found in r²SCAN, without strain and with an older build. r²SCAN relaxed the atoms to 0.005 eV/Å without strain, and to 0.01 at each strain of the series. The saddle, to twice those forces, came from a minimum-mode search that tested its curvature and order once but not its ends, and was mostly followed by relaxations across that mode and our own Newton steps along it. HSE06 and PBEsol each moved the atoms again, without strain. Each method has its own lattice and elastic constants, and its cutoff's middle is 570 eV in r²SCAN, 510 eV in HSE06 and 510 eV in PBEsol. Each relaxed cell was searched for lower electronic states. A strained one starts from the unstrained structure and magnetic order, so another form may come lower under strain. Dipoles come from the stress less the perfect supercell's, averaged over the defect's own symmetry. Charged formation energies have Kumagai and Oba's correction, with r²SCAN's static permittivity and its slope in the strain. Their dipoles take the band edge's own slope, in place of the program's estimated offset. A barrier is a plain difference of energies.", "known_error": "This kind missed its check against measurements. The main methods missed five measured migration volumes, all small, by 93% of their mean size on average. Only one was in a host with a gap, germanium, where r²SCAN has the right sign but over twice the size. No saddle's anisotropy was checked. A migration volume can depend on the supercell's size, mostly in oxides and Ge. In r²SCAN a larger supercell changed 13 of 77 migration volumes by over 10% and 0.5 Å³, with a median of 19% among those. Ten of them were among the 32 in oxides, and two among the five in Ge.", "definitions": "Strain and stress are positive in tension. The conventional cell's a lies along x and its b in the plane of x and y, and tensors are listed as xx, yy, zz, yz, xz and xy. The elastic dipole is minus the formation energy's slope in the strain, with the atoms' chemical potentials fixed. The relaxation volume is that energy's slope in the pressure, where 1 Å³ is 6.24 meV/GPa. It's the crystal's change of volume at a fixed number of sites. An atom's listed neighbours are only its nearest, and may leave out bonds that are over about a tenth longer. A charged defect's values depend on where its electrons go, and have the Fermi level tied to the valence band's top unless they name the conduction band. Where a strain splits either edge, dipoles and slopes take its mean. The barrier is the saddle's energy over the lowest form's, which needn't lie beside it, and leaves out the defect's formation. The migration dipole is the saddle's less the mean over the lowest form's orientations, and a positive migration volume means that pressure raises the barrier. Under biaxial strain the crystal is a film on the named plane with a free face, and under uniaxial stress a bar along the named direction with free sides, both by linear elasticity. Slopes are for the printed orientation under each equivalent plane or direction. The series takes at each sign the one that lowers the energy most, as if the defect could turn, and does so for the form and the saddle separately, so it gives the easiest copy of this hop, which needn't be enough for long-range travel. The barrier's slopes hold only while a strain splits the lowest form's orientations by less than kT.", "notes": ["This charge needn't be the stable one at a given Fermi level.", "The series changes the barrier by more than the margin at which the search met another form. No such rival was strained, so at the larger strains this needn't be the barrier to travel.", "At a biaxial strain of -2% in r²SCAN, the saddle may have changed its form, as an atom moved 0.54 Å and its energy is 216 meV lower than the stresses account for."], "host_crystal": {"space_group": "P6_3mc", "a_b_c_Å": {"r²SCAN": [2.691, 2.691, 4.371], "HSE06": [2.684, 2.684, 4.357], "PBEsol": [2.692, 2.692, 4.371]}, "volume_per_atom_Å3": {"r²SCAN": 6.85, "HSE06": 6.8, "PBEsol": 6.86}, "bulk_modulus_GPa": {"r²SCAN": 225, "HSE06": 228, "PBEsol": 217}, "elastic_constants_in_r²SCAN_GPa": {"C11": 462, "C12": 125, "C13": 87, "C33": 501, "C44": 149, "C66": 168}, "band_gap_eV": {"r²SCAN": 8.56, "HSE06": 9.65, "PBEsol": 7.52}, "gap_under_pressure_meV_per_GPa": {"r²SCAN": 49.3, "HSE06": 50.0, "PBEsol": 48.1}}, "lowest_form": {"charge": -1, "net_spin_μB": 0, "structure_in_r²SCAN": {"point_group_within_0.1_Å": "m", "in_words": "One N has 1 O at 1.40 Å and 3 Be at 1.57 to 1.67 Å, and lies 0.65 Å from a site of O, which in the perfect crystal has 4 neighbours at a mean 1.65 Å. One O lies between the sites, with 1 N at 1.40 Å and 2 Be at 1.50 to 1.53 Å. The host's other largest moves are Be by 0.60 Å.", "nearest_atoms_Å": ["O 0.00 0.50 -0.49", "N 0.00 -0.50 0.49", "Be 0.00 0.02 -1.91", "Be 0.00 1.72 0.44", "Be 1.47 -1.04 0.62", "Be -1.47 -1.04 0.62", "Be 0.00 -0.12 2.11"]}, "Bader_charges_and_volumes_in_r²SCAN": "N -1.43 e and 10.5 Å³; O -1.17 e and 9.2 Å³; the perfect host's Be +1.76 e and 1.4 Å³; the perfect host's O -1.76 e and 12.3 Å³", "elastic_dipole_eV": {"r²SCAN": [17.7, 27.8, 17.3, -4.8, 0.0, 0.0], "HSE06": [17.8, 27.8, 17.6, -4.9, 0.0, 0.0], "PBEsol": [17.0, 26.4, 15.6, -4.3, 0.0, 0.0]}, "relaxation_volume_Å3": {"r²SCAN": 14.9, "HSE06": 14.8, "PBEsol": 14.5}, "relaxation_volume_with_the_Fermi_level_at_the_conduction_band_Å3": {"r²SCAN": 7.0, "HSE06": 6.8, "PBEsol": 6.8}}, "saddle": {"charge": -1, "net_spin_μB": 0, "structure_in_r²SCAN": {"point_group_within_0.1_Å": "m", "in_words": "One N lies between the sites, with 2 Be at 1.48 to 1.60 Å and 1 O at 1.72 Å. One Be has 1 N at 1.48 Å and 3 O at 1.60 to 1.71 Å, and lies 0.46 Å from a site of Be, which in the perfect crystal has 4 neighbours at a mean 1.65 Å. The host's other largest moves are O by 0.55 Å and O by 0.52 Å.", "nearest_atoms_Å": ["Be 0.57 -0.33 -0.34", "N -0.57 0.33 0.34", "O 1.67 0.65 -0.97", "Be -1.38 0.79 1.64", "O 0.28 -1.77 -0.97", "O 0.64 -0.37 1.36", "O -1.59 0.92 -1.14"]}, "Bader_charges_and_volumes_in_r²SCAN": "N -1.30 e and 10.8 Å³; Be +1.73 e and 1.3 Å³", "elastic_dipole_eV": {"r²SCAN": [32.7, 22.2, 7.9, 0.2, -0.4, -9.1], "HSE06": [32.4, 22.1, 8.2, 0.2, -0.4, -9.0], "PBEsol": [30.7, 21.1, 7.5, 0.5, -0.8, -8.3]}, "relaxation_volume_Å3": {"r²SCAN": 14.9, "HSE06": 14.7, "PBEsol": 14.6}, "relaxation_volume_with_the_Fermi_level_at_the_conduction_band_Å3": {"r²SCAN": 7.0, "HSE06": 6.7, "PBEsol": 6.9}}, "hop": {"largest_moves_between_its_ends": "N by (0.9, -0.6, 1.5) Å and O by (0.3, 0.4, 0.7) Å", "barrier_eV": {"r²SCAN": 1.67, "HSE06": 1.88, "PBEsol": 1.61}, "migration_dipole_eV": {"r²SCAN": [10.0, -0.5, -9.5, 0.2, -0.4, -9.1], "HSE06": [9.7, -0.7, -9.5, 0.2, -0.4, -9.0], "PBEsol": [9.0, -0.6, -8.1, 0.5, -0.8, -8.3]}, "migration_volume_Å3": {"r²SCAN": 0.0, "HSE06": -0.1, "PBEsol": 0.1}, "slopes_of_the_barrier": {"meV_per_%_of_biaxial_strain": {"(0 0 1)": {"r²SCAN": -128, "HSE06": -124, "PBEsol": -114}}, "meV_per_%_of_strain_under_uniaxial_stress": {"[1 0 0], [0 1 0]": {"r²SCAN": -114, "HSE06": -111, "PBEsol": -102}, "[1 1 0]": {"r²SCAN": 83, "HSE06": 83, "PBEsol": 78}}}, "classical_rates_with_an_assumed_prefactor_of_1e13_per_s": {"at_400_°C": {"log10_of_hops_per_s": {"r²SCAN": 0.5, "HSE06": -1.1, "PBEsol": 0.9}, "factor_at_1_GPa_of_pressure": {"r²SCAN": 1.0, "HSE06": 1.0, "PBEsol": 0.99}, "range_of_the_methods_in_decades": 2.0}}}, "agreement_of_the_methods": "Each of the defect's volumes and slopes has 3 methods. Of the 7 that aren't close to zero, they agree on every sign, and their range is a median 5% of the largest size.", "series_in_r²SCAN": {"hydrostatic_pressure": {"volume_change_%": [-1.5, 0.0, 1.5], "pressure_GPa": [3.47, 0.0, -3.27], "lowest_form": {"mean_distance_from_N_to_its_1_nearest_O_Å": [1.4, 1.403, 1.407]}, "saddle": {"mean_distance_from_N_to_its_2_nearest_Be_Å": [1.533, 1.538, 1.542]}, "barrier_eV": [1.676, 1.675, 1.675]}, "biaxial_strain_on_(0 0 1)": {"strain_%": [-2.0, -1.0, 0.0, 1.0, 2.0], "stress_GPa": [-12.19, -5.82, 0.0, 5.32, 10.16], "volume_change_per_unit_strain": 1.65, "lowest_form": {"mean_distance_from_N_to_its_1_nearest_O_Å": [1.398, 1.4, 1.403, 1.407, 1.411]}, "saddle": {"mean_distance_from_N_to_its_2_nearest_Be_Å": [1.582, 1.534, 1.538, 1.542, 1.546]}, "barrier_eV": [1.614, 1.801, 1.675, 1.545, 1.415]}, "uniaxial_stress_along_[1 0 0]_unless_another_is_named": {"strain_%": [-1.0, 0.0, 1.0], "stress_GPa": [-4.33, 0.0, 4.08], "volume_change_per_unit_strain": 0.62, "lowest_form": {"direction": ["[1 0 0]", null, "[1 1 0]"], "mean_distance_from_N_to_its_1_nearest_O_Å": [1.401, 1.403, 1.404]}, "saddle": {"direction": ["[1 1 0]", null, "[1 0 0]"], "mean_distance_from_N_to_its_2_nearest_Be_Å": [1.537, 1.538, 1.54]}, "barrier_eV": [1.655, 1.675, 1.591]}}, "run_times": ["r²SCAN relaxation and search for lower states of the perfect supercell, in the DFT code (224 atoms): 176 s on 8 vCPUs (AMD EPYC).", "r²SCAN relaxation and search for lower states, in the DFT code (225 atoms): 150 s on 8 vCPUs (AMD EPYC 9755).", "r²SCAN relaxations and searches for lower states under strain of the perfect supercell, in the DFT code, 4 runs (224 atoms): 253 to 613 s each on 8 vCPUs (AMD EPYC).", "r²SCAN relaxations and searches for lower states under strain, in the DFT code (225 atoms): 1,305 s on 8 vCPUs (AMD EPYC 9755).", "r²SCAN saddle search and search for lower states, in the DFT code (225 atoms): 784 s on 8 vCPUs (AMD EPYC 9755).", "r²SCAN saddle searches and searches for lower states under strain, in the DFT code (225 atoms): 1,710 s on 8 vCPUs (AMD EPYC 9755).", "HSE06 relaxation and search for lower states of the perfect supercell, in the DFT code (224 atoms): 24 s on one H200.", "HSE06 relaxation and search for lower states, in the DFT code (225 atoms): 25 s on one H100.", "HSE06 saddle search and search for lower states, in the DFT code (225 atoms): 91 s on one H100.", "PBEsol relaxation and search for lower states of the perfect supercell, in the DFT code (224 atoms): 72 s on 8 vCPUs (AMD EPYC).", "PBEsol relaxation and search for lower states, in the DFT code (225 atoms): 95 s on 8 vCPUs (AMD EPYC 9755).", "PBEsol saddle search and search for lower states, in the DFT code (225 atoms): 178 s on 8 vCPUs (AMD EPYC 9755)."]}